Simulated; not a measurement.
{"formula": "ErZnGa", "space_group": "P6_3mc", "property": "Bader charges", "method": {"name": "r²SCAN, with Bader's analysis of the density", "program": "our DFT code", "known_error": "In our tests on ten compounds of lanthanides with 4f in the core, our DFT code's charge on the lanthanide was 0.03 to 0.08 e higher than VASP's, and no other element's differed by more."}, "notes": ["A Bader charge is not an oxidation state: in a salt it's usually smaller, and in an alloy it also counts how the atoms share the space.", "Our own script averages the atoms' charges, and gives any maximum of the density on a bond between two like atoms of a non-metal or metalloid to those atoms.", "Electrons between the atoms, as in an electride, count as an atom's unless the density has a maximum there.", "The remaining notes are on the crystal's structure and ground state.", "Er is calculated as trivalent, with its 4f electrons held in the core, so their moment and levels are left out. Its PAW file is pslibrary's, regenerated with an added f projector that was set by agreement with VASP."], "caution": "The crystal's structure or ground state is in some doubt; see the notes after the results.", "structure": {"cell": {"a": 4.351, "c": 7.054}, "sites": [["Er", "2a", 0, 0, 0], ["Zn", "2b", "1/3", "2/3", 0.2098], ["Ga", "2b", "1/3", "2/3", 0.7845]], "relaxed_in": "r²SCAN", "starting_structure": "a calculated one from the Materials Project"}, "values": {"mean_charges_e": {"Er": 1.51, "Zn": -0.58, "Ga": -0.93}, "mean_basin_volumes_Å3": {"Er": 16.6, "Zn": 18.9, "Ga": 22.4}}, "ground_state": {"method": "r²SCAN", "program": "our DFT code", "energy_above_hull_meV_per_atom": 0, "magnetic_order_without_4f_moments": "none"}, "notes_on_the_results": {"notes": ["The remaining notes are on the crystal's structure and ground state.", "Learned potentials relaxed some other structures of this formula and put them higher, and DFT didn't calculate them, so one may still be lower."]}, "run_times": {"this_property": ["Our DFT code, r²SCAN single point with Bader charges (6 atoms, 1,008 k-points): 19 s on 4 vCPUs (AMD EPYC)."]}}